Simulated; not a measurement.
{"formula": "RaAm(PO4)2", "space_group": "C2/c", "property": "orbital make-up of the electronic states", "method": {"name": "r²SCAN, with Löwdin's projections of the states", "program": "our DFT code", "known_error": "In our tests on 61 crystals, our DFT code and VASP agreed within 0.05 eV on a centre and 1 point on a share nine times in ten, but another choice of orbitals often changes a share by 10 to 60% of itself, and typically moves a centre by 0.1 eV, or by 0.3 for an early metal's d and 0.7 for a metal's p."}, "notes": ["Our DFT code projects the states on free atoms' orbitals, made orthogonal by Löwdin's method, and our own script averages over energy, so counts and shares are approximate.", "A shell's centre is the mean energy of the middle 80% of its filled states, over all its element's atoms, and its marks are the means around their 10% and 90% points. Its count includes its share of the bonds, so a formally empty shell has one too.", "What a shell has below the lowest energy that is counted, as in the 2s bands of N, O and F, is left out, so its count can be short.", "Energies are from the valence-band top, and states are counted down to −12 eV. A shell may have gaps between its marks, so its centre is a mean and needn't be a level. Weight in a distant band can pull a mark far out, and the centre too.", "In reality the 5f states of Am are much changed by spin–orbit coupling and by correlation, which are left out, so their figures are only a rough guide.", "The shares of the highest filled and the lowest empty state are means over any states that are degenerate with them. Those within 0.3 eV can differ, since a flatter band nearby can outweigh that state.", "The rest of the states lies in shells that aren't named, such as most elements' outer s, or in no orbital, as between the atoms. Most metals' empty p shells aren't projected on, so their neighbours' counts and shares take in part of that weight.", "The empty d shell of Ra is projected on for the shares, and not for the counts.", "The d shells of Ra and Am are wide enough to take in part of the neighbours' states, so their weight in the filled states can be too high.", "The remaining notes are on the crystal's structure and ground state.", "Nearly all the compounds of Am and Ra from which the hull is built are copies of like elements' compounds, so a missing competing phase is likelier than usual.", "A partly filled 5f shell has several states in r²SCAN, and a calculation can end in one that is up to 0.1 eV per atom above the lowest, with another gap and another ranking of the magnetic orders. In our tests against measurement, r²SCAN bound trivalent americium too weakly, by about 0.8 eV for each Am atom, and tetravalent by 0.4. So it can make americium divalent where it really isn't.", "r²SCAN puts the filled 5f levels of americium too high and the empty ones too low, so the real gap may be much wider than r²SCAN's, as it was by 1.5 to 2 eV in our tests of three dioxides.", "r²SCAN can choose the wrong magnetic order, or give one to a crystal that really has none."], "caution": "The crystal's structure or ground state is in some doubt; see the notes after the results.", "structure": {"cell": {"a": 13.124, "b": 5.345, "c": 9.363, "beta": 103.03}, "sites": [["Ra", "4c", 0.25, 0.25, 0], ["Am", "4e", 0, 0.1924, 0.25], ["P", "8f", 0.0871, 0.2572, 0.6129], ["O", "8f", 0.0285, 0.1908, 0.9104], ["O", "8f", 0.1133, 0.4896, 0.1901], ["O", "8f", 0.1216, 0.272, 0.4652], ["O", "8f", 0.1455, 0.0398, 0.7069]], "relaxed_in": "r²SCAN", "starting_structure": "a guess, made by putting other elements into another crystal's structure, with its cell estimated from like compounds, by learned potentials and a fit to DFT's volumes"}, "values": {"filled_shells": {"Am 6d": {"electrons_per_atom": 1.3, "centre_eV": -4.05, "lower_mark_eV": -6.9, "upper_mark_eV": -1.6}, "Am 5f": {"electrons_per_atom": 5.8, "centre_eV": -1.26, "lower_mark_eV": -2.8, "upper_mark_eV": -0.2}, "P 3p": {"electrons_per_atom": 1.0, "centre_eV": -5.14, "lower_mark_eV": -5.8, "upper_mark_eV": -3.6}, "O 2p": {"electrons_per_atom": 5.0, "centre_eV": -2.81, "lower_mark_eV": -6.0, "upper_mark_eV": -0.7}}, "shares_within_0.3_eV_of_the_valence_band_top_percent": {"Am 5f": 60, "O 2p": 37, "the rest": 2}, "shares_within_0.3_eV_of_the_conduction_band_bottom_percent": {"Am 5f": 74, "O 2p": 21, "Am 6d": 1, "P 3p": 1, "the rest": 3}, "shares_of_the_highest_filled_state_percent": {"Am 5f": 59, "O 2p": 38, "Am 6d": 1, "the rest": 2}, "shares_of_the_lowest_empty_state_percent": {"Am 5f": 79, "O 2p": 16, "Am 6d": 1, "P 3p": 1, "Ra 6d": 1, "the rest": 3}, "other_spins_edge_below_the_valence_band_top_eV": 0.46, "other_spins_edge_above_the_conduction_band_bottom_eV": 2.09, "top_and_bottom_have_opposite_spins": false}, "ground_state": {"method": "r²SCAN", "program": "our DFT code", "energy_above_hull_meV_per_atom": 0, "magnetic_order": "ferromagnetic", "kind_of_order_is_decided_in_this_method": false}, "notes_on_the_results": {"notes": ["The remaining notes are on the crystal's structure and ground state.", "The ground state's moments on americium are the spins alone, without the orbital moments that spin–orbit coupling brings. The real moments on americium, and their order, may be quite different, or they may vanish.", "The magnetic order is undecided, since the lowest states are too close to rank with confidence."]}, "run_times": {"this_property": ["Our DFT code, r²SCAN single point with density of states, 2 runs (24 atoms, 144 k-points, 726-point k-mesh for the density of states, spin-polarised): 3.2 to 4.3 min each on 16 vCPUs (Intel Xeon).", "Of these, the runs added for the analysis of the shells (methods run: r²SCAN) used 51 vCPU-minutes.", "Of these, the runs added for the analysis of the band edges (methods run: r²SCAN) used 69 vCPU-minutes.", "A calculation may also rest on runs that weren't added for it."]}}